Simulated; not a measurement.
{"formula": "Hf6RhSb2", "space_group": "P-62m", "property": "plasma frequency and Fermi velocity", "method": {"name": "r²SCAN", "program": "The DFT code and BoltzTraP2 26.3.1", "known_error": "In our tests on 28 metals, its plasma frequencies missed the measured ones by 13% in the median and were mostly too high, most of all in the magnets Fe and FeSn, at 1.7 and 2.6 times the measured."}, "notes": ["BoltzTraP2 interpolated the bands from 266 irreducible k-points. The sums over the Fermi surface are at 300 K, without spin–orbit coupling. The plasma frequency is Drude's, unscreened. All electrons are taken to have one mean free path λ, which isn't calculated. Correlations that make electrons heavier are left out."], "structure": {"cell": {"a": 7.782, "c": 3.599}, "sites": [["Hf", "3f", 0.4018, 0, 0], ["Hf", "3g", 0.7516, 0, 0.5], ["Rh", "1a", 0, 0, 0], ["Sb", "2d", "1/3", "2/3", 0.5]], "relaxed_in": "r²SCAN", "starting_structure": "a calculated one from the Open Quantum Materials Database"}, "values": {"plasma_frequency_eV": 3.5, "rms_fermi_velocity_1e5_m_per_s": 4.42, "resistivity_times_mean_free_path_1e-16_ohm_m2": 18.0, "lowest_plasma_frequency_eV": 1.83, "highest_plasma_frequency_eV": 5.48, "resistivity_times_mean_free_path_along_best_axis_1e-16_ohm_m2": 7.57, "resistivity_times_mean_free_path_along_worst_axis_1e-16_ohm_m2": 58.2}, "ground_state": {"method": "r²SCAN", "program": "dft", "energy_above_hull_meV_per_atom": 0, "magnetic_order": "none"}, "notes_on_the_results": {"notes": ["The plasma frequency is 1.83 eV in the ab plane and 5.48 along c, with a root mean square of 3.50. On their own k-mesh, these sums have 0.50 states per eV and atom at the Fermi level.", "The resistivity times λ is 58.2 × 10⁻¹⁶ Ω m² in the ab plane and 7.57 along c, with a harmonic mean of 18.0."]}, "run_times": {"this_property": ["r²SCAN single point with band energies (9 atoms, 275 k-points, bands at 49 k-points): 29 s on 4 vCPUs (AMD EPYC).", "r²SCAN single point with band energies, 4 runs (9 atoms, 275 k-points): from 16 s (bands at 120 k-points) to 36 s (bands at 320 k-points) on 16 vCPUs (AMD EPYC), summing to 1.8 min.", "BoltzTraP2, band interpolation and Boltzmann transport, 3 runs (9 atoms, 8 bands): from 3 s (49 irreducible k-points) to 3 s (266 irreducible k-points) on 4 vCPUs (AMD EPYC), summing to 9 s.", "Together these used 32 vCPU-minutes."]}}